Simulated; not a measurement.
{"formula": "In2GeS4", "space_group": "Pnma", "property": "surface energy and band edges", "of": {"face": "(1 0 0)", "termination": "S, with Ge at 0.68 Å beneath it as cut"}, "method": {"name": "r²SCAN on a slab, with HSE06 for the band edges that are marked so", "program": "dft", "known_error": "In our tests on ten faces, ionisation energies were on average 0.4 eV off in HSE06 and 0.8 in r²SCAN, and up to 1.1 and 1.7 too low (MgO), and seven faces' affinities 0.3 and 0.4 eV off on average, and up to 0.9 and 1.2; the surface energy is untested."}, "notes": ["The cut breaks 4.0 In–S (2.73 Å) bonds per nm², for the two new faces together.", "The slab is bare and stoichiometric. A learned potential (PET-OMat) chose its cut and starting positions, from which r²SCAN relaxed it, with its middle held. A reconstruction may have been missed."], "values": {"surface_energy_J_per_m2": 0.29, "ionisation_energy_eV": 5.85, "electron_affinity_eV": 4.95, "ionisation_energy_hse06_eV": 6.1, "electron_affinity_hse06_eV": 4.81, "gap_at_face_eV": 0.91, "tensile_surface_stress_averaged_over_directions_N_per_m": 0.8, "outer_atoms_move_out_from_slab_middle_A": {"S": 0.17}}, "structure": {"cell": {"a": 12.707, "b": 3.891, "c": 12.839}, "sites": [["In", "4c", 0.0711, 0.25, 0.0955], ["In", "4c", 0.1247, 0.25, 0.6371], ["Ge", "4c", 0.3189, 0.25, 0.8662], ["S", "4c", 0.0889, 0.25, 0.4478], ["S", "4c", 0.265, 0.25, 0.1877], ["S", "4c", 0.3803, 0.25, 0.4741], ["S", "4c", 0.4673, 0.25, 0.7421]], "relaxed_in": "r²SCAN", "starting_structure": "a guess, made by putting other elements into another crystal's structure, and relaxing or resizing it with learned potentials", "slab": {"atoms": 56, "thickness_A": 25.4, "surface_cell": {"a": 3.89, "b": 12.84, "gamma": 90.0}}}, "ground_state": {"method": "r²SCAN", "program": "dft", "energy_above_hull_meV_per_atom": 43, "magnetic_order": "none"}, "notes_on_the_results": {"notes": ["The remaining notes are on the crystal's structure and ground state.", "At its size, the gap in r²SCAN is typically 20 to 40% too narrow, by our tests, and can be under half the real one."]}, "run_times": {"this_property": ["The learned potential PET-OMat, first guess at the structure, which DFT may not use (28 atoms): 8 s on 4 vCPUs (Intel Xeon).", "The learned potential PET-OMat, screening and relaxations of candidate slabs, 3 runs (at most 128 atoms): from 72 s (1 face) to 13 min (15 faces) on 16 vCPUs (AMD EPYC), summing to 16 min.", "r²SCAN relaxation in a fixed cell, 6 runs (cell with vacuum): from 25 s (28 atoms, 12 k-points, 5 steps) to 2.8 min (140 atoms, 6 k-points, 8 steps) on 16 vCPUs (AMD EPYC), summing to 7.1 min.", "r²SCAN single point, 10 runs: from 13 s (28 atoms, 72 k-points) to 2.1 min (140 atoms, 8 k-points, cell with vacuum) on 16 vCPUs (AMD EPYC), summing to 5.8 min.", "r²SCAN single point, 2 runs (28 atoms, 10 k-points, cell with vacuum): 17 to 39 s each on 4 vCPUs (AMD EPYC).", "r²SCAN single point with band energies, 3 runs (cell with vacuum): from 79 s (56 atoms, 24 k-points, bands at 21 k-points) to 4.1 min (140 atoms, 8 k-points, bands at 15 k-points) on 16 vCPUs (AMD EPYC), summing to 7.0 min.", "r²SCAN single point with band energies (28 atoms, 32 k-points, bands at 1 k-point): 25 s on 4 vCPUs (AMD EPYC).", "HSE06 single point (28 atoms, 24 k-points): 28 s on 32 vCPUs (AMD EPYC).", "HSE06 single point, 3 runs (cell with vacuum): from 89 s (28 atoms, 10 k-points) to 5.5 min (84 atoms, 5 k-points) on 16 vCPUs (AMD EPYC), summing to 8.6 min.", "Together these used 12 vCPU-hours.", "These runs were for 3 cuts of its faces together."]}}